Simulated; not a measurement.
{"formula": "HfCo4Sn", "space_group": "F-43m", "property": "optical response and colour of a metal", "method": {"name": "r²SCAN", "program": "dft", "known_error": "In our tests on 21 metals, its reflectance near 633 nm missed the measured one by 4 percentage points in the median, but by 19 to 28 in copper, TiN and AuAl₂, and in an earlier test by 38 in VN."}, "notes": ["The spectrum is that of independent particles, without local fields or spin–orbit coupling. The free electrons' damping isn't calculated, but taken as 0.1 eV. The transitions between bands are smeared by 0.1 eV, and their lifetimes, which would smooth peaks and dips, are left out.", "A reflectance is a flat surface's at normal incidence, and the colour is that of its mirror reflection in daylight. They and ε are means over polarisations. The film is free-standing and has that mean ε, and the sunlight is AM1.5G. The sphere is far smaller than the wavelength, and a value for a range is a mean over photon energy. The dip is the lowest clear local minimum from 390 to 750 nm, and its place is only rough.", "These are the figures of the magnetic order that is given, and can change much with that order. The plasma energy and colour can be far off if the moments are false.", "The lowest plasmon is taken as the first energy at which ε₁ rises through zero with an ε₂ under 2, or under 5 if that zero is sharp. The strongest peak of energy loss can lie far higher. Over 8 eV ε₁ often grazes zero, so the plasmon can be many eV wide, and another zero could have counted. Its energy hasn't been tested against measurement.", "The remaining notes are on the crystal's structure and ground state.", "r²SCAN puts the magnetic metals Cr, Fe and Co too low in energy beside many of their compounds, so one that has been made can seem unstable, most of all where that element is among its competing phases.", "r²SCAN can give a metal moments that are too large, or that the real one lacks, and can choose the wrong order."], "values": {"unscreened_plasma_energy_of_free_electrons_eV": 2.1, "lowest_plasmon_eV": 16.32, "interband_onset_eV": null, "reflectance_percent": {"450 nm": 53, "550 nm": 60, "633 nm": 62, "650 nm": 62}, "permittivity_at_633_nm": {"ε1": -0.29, "ε2": 35}, "dip_in_reflectance": {"wavelength_nm": 460, "reflectance_percent": 52}, "interband_ε2": {"0.5 eV": 35, "0.75 eV": 35, "1 eV": 51, "1.25 eV": 43, "1.5 eV": 41, "2 eV": 33, "3 eV": 19, "5 eV": 10}, "plasmonic_quality_−ε1/ε2_at_633_nm": 0.01, "colour_CIELAB": {"L*": 82, "a*": 0, "b*": 5, "C*": 5}, "sunlight_absorbed_by_an_opaque_piece_percent": 40, "daylight_through_a_10_nm_film_percent": 16, "absorption_of_a_small_sphere_in_water_um2_per_um3": {"400 to 700 nm": 11, "700 to 1350 nm": 3.1}, "mean_interband_ε2_from_800_to_2500_nm": 42}, "structure": {"cell": {"a": 6.909}, "sites": [["Hf", "4a", 0, 0, 0], ["Co", "16e", 0.6265, 0.6265, 0.6265], ["Sn", "4c", 0.25, 0.25, 0.25]], "relaxed_in": "r²SCAN", "starting_structure": "a calculated one from the Alexandria database"}, "ground_state": {"method": "r²SCAN", "program": "dft", "energy_above_hull_meV_per_atom": 105, "magnetic_order": "ferromagnetic"}, "notes_on_the_results": {"notes": ["The mean ε₁ first rises through zero at 0.29 eV, but with an ε₂ of 58 that is too damped to count as a plasmon. The lowest zero that is sharp, or has little loss, is the plasmon at 16.32 eV.", "Up to 8 eV, the mean ε₂ of the transitions between bands has a local peak of 51 at 1.0 eV. It is already over 1 at 0.3 eV, the lowest energy that is looked at, so no onset is given. A clear window, in which it stays under 1 just above the plasmon, is looked for only where the plasmon lies under 5 eV.", "The absorption of a small sphere of it in water has no strong, clear peak between 0.5 and 5 eV, but rises to 51 μm² per μm³ by 5 eV. The sphere's plasmon needs ε₁ near −3.5 and a small ε₂."]}, "run_times": {"this_property": ["r²SCAN single point with independent-particle optics (6 atoms, 10×10×10 k-mesh, 111 bands, k·p interpolation between the k-points, spin-polarised): 2.0 min on 4 vCPUs (Intel Xeon)."]}}